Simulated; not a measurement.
{"formula": "BaAs2F8", "space_group": "C2/m", "property": "electronic permittivity and Born charges", "method": {"name": "HSE06 perturbation theory, with the ions held, on the structure from r²SCAN+rVV10", "program": "dft", "known_error": "In our tests of HSE06 on 19 crystals without moments, the electronic permittivity was typically 2% from the measured one, and at worst 35% too low."}, "notes": ["The indices and the reflectance, at normal incidence, hold well below the gap and above the vibrations, and the polarisability is by Clausius and Mossotti's relation. A single permittivity is a mean over directions, and the single index and the reflectance follow from the mean electronic permittivity. The principal indices are listed lowest first, and the birefringence is their spread.", "Tensors have x along a and y in the plane of a and b, and a Born tensor is that of the atom at its site's listed position, with a row for each direction of the field. An element's sites are numbered in the structure's order.", "The structure's stability wasn't tested in HSE06.", "The remaining notes are on the crystal's structure and ground state.", "The gap of a halide in r²SCAN+rVV10 is typically 25 to 35% too narrow, by our tests."], "structure": {"cell": {"a": 9.355, "b": 5.044, "c": 6.855, "beta": 97.24}, "sites": [["Ba", "2a", 0, 0, 0], ["As", "4i", 0.3346, 0, 0.3576], ["F", "4i", 0.1374, 0, 0.4109], ["F", "4i", 0.5064, 0, 0.7986], ["F", "8j", 0.2291, 0.2476, 0.8104]], "relaxed_in": "r²SCAN+rVV10", "starting_structure": "a calculated one from the Alexandria database"}, "values": {"electronic_permittivity": 2.46, "refractive_index": 1.57, "principal_refractive_indices": [1.535, 1.553, 1.617], "birefringence": 0.082, "reflectance_below_the_gap": 0.049, "electronic_polarisability_Å3_per_formula_unit": 12.5, "electronic_permittivity_tensor": [[2.59, 0, -0.08], [0, 2.41, 0], [-0.08, 0, 2.38]], "born_charges_e": [{"site": "Ba", "mean": 2.71, "tensor": [[2.65, 0, 0.08], [0, 2.73, 0], [0.02, 0, 2.74]]}, {"site": "As", "mean": 3.16, "tensor": [[3.89, 0, -0.53], [0, 2.65, 0], [-0.55, 0, 2.96]]}, {"site": "F1", "mean": -1.27, "tensor": [[-2.04, 0, -0.01], [0, -0.88, 0], [0.29, 0, -0.88]]}, {"site": "F2", "mean": -1.23, "tensor": [[-1.55, 0, 0.84], [0, -0.88, 0], [0.5, 0, -1.26]]}, {"site": "F3", "mean": -1.01, "tensor": [[-0.81, 0.07, -0.17], [0.14, -1.12, 0.72], [-0.13, 0.41, -1.09]]}]}, "ground_state": {"method": "r²SCAN+rVV10", "program": "dft", "energy_above_hull_meV_per_atom": 36, "magnetic_order": "none"}, "notes_on_the_results": {"notes": ["Light that passes straight through the layers has indices of 1.553 and 1.608, which differ by 0.055."]}, "run_times": {"this_property": ["HSE06 single point (11 atoms, 18 k-points): 7 s on 16 vCPUs (Intel Xeon).", "HSE06 DFPT permittivity and Born charges with their ground state (11 atoms, 18 k-points, further k-points of its own for the field's response): 82 s on 16 vCPUs (Intel Xeon).", "Together these used 24 vCPU-minutes."]}}